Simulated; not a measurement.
{"subject": "SiGe with C on 1.56% of the Ge sites (3.7×10²⁰ cm⁻³)", "series": ["Dopants on 1.56% of the Ge sites of SiGe (3.7×10²⁰ cm⁻³)", "C on Ge in SiGe"], "host": {"name": "SiGe", "space_group": "F-43m", "conventional_vectors_ang": {"a": [5.547, 0.0, 0.0], "b": [0.0, 5.547, 0.0], "c": [0.0, 0.0, 5.547]}, "about": "Its lattice was relaxed beforehand in our DFT code, with r²SCAN. It's an ordered model of an alloy whose real crystals are usually disordered.", "conduction_edge_at": "0.83 of the way from Γ to X", "valence_edge_at": "Γ"}, "cell": {"about": "One neutral dopant in a periodic cell with the undoped lattice, so the dopants form an ordered array, all of them substitutional, with no pairs, clusters or compensating defects. It doesn't show whether so much can be dissolved, or how much of it would be active in a real sample. In particular, one neutral dopant can't form a negative DX centre by taking another's electron.", "formula": "Ge63Si64C", "nearest_dopants_apart_ang": 15.7, "vectors_ang": [[0.0, 11.094, 11.094], [11.094, 0.0, 11.094], [11.094, 11.094, 0.0]]}, "structure": {"method": "r²SCAN in VASP 6.6.1 (our patched build), on a k-mesh of 3×3×3, through Γ, with our own optimiser. PBEsol first relaxed 6 starts with no symmetry in a cell of 64 atoms: the dopant on its site, with its neighbours moved out or in, with a bond broken in either of two ways, and shaken. r²SCAN then relaxed the lowest few there, each with the symmetry that it nearly had, and the best once more with no symmetry and a bond stretched. The lowest, and up to three others that might be lower at this concentration, were then relaxed in this cell. A form with less symmetry is taken only if it's lower by about 0.03 eV. In r²SCAN, a dopant whose valence differs from the replaced atom's began with a moment, and unless one is given lost it, or was lower without it. A hybrid's own relaxation, which wasn't run, might trap a carrier that this leaves free.", "site": "Ge site, beside 4 Si", "point_group": "-43m", "keeps_the_site's_symmetry": true, "dopant's_move_ang": 0.0, "bonds_ang": ["Si 2.034", "Si 2.034", "Si 2.034", "Si 2.034"], "the_replaced_atom's_bonds_ang": ["Si 2.402", "Si 2.402", "Si 2.402", "Si 2.402"], "atoms_near_the_dopant_ang": ["C 0.000 0.000 0.000", "Si 1.174 -1.174 -1.174", "Si -1.174 1.174 -1.174", "Si -1.174 -1.174 1.174", "Si 1.174 1.174 1.174", "Ge 2.703 2.703 -0.006", "Ge -2.703 -2.703 -0.006", "Ge 2.703 -0.006 2.703", "Ge 0.006 -2.703 2.703", "Ge -2.703 -0.006 -2.703", "Ge 0.006 2.703 -2.703", "Ge -0.006 2.703 2.703", "Ge -2.703 0.006 2.703", "Ge -2.703 2.703 0.006", "Ge -0.006 -2.703 -2.703", "Ge 2.703 0.006 -2.703", "Ge 2.703 -2.703 0.006"]}, "lattice_strain": {"method": "r²SCAN in VASP 6.6.1 (our patched build): the doped cell's stress, less the undoped cell's and corrected for the plane waves' cutoff and the forces left on its atoms, over the host's stiffness. This is the strain that would free the cell, to first order, averaged over the dopant's orientations. It includes the free carriers' own effect. The bands below are at the undoped lattice, and the gap's further change is the undoped host's under this strain, in r²SCAN.", "known_error": "Against measured lattices, for 17 dopants in Si, Ge, diamond, GaAs, GaSb and two oxides, the median error in the strain over the dopants' density was 0.25 Å³, or 9%, with every sign right, which passed our check. In those oxides, Nb's in SrTiO₃ was 1% too large, and Sn's in In₂O₃ 37% too small. It has no layered host.", "mean_linear_strain_percent": -0.336, "linear_strain_over_the_dopants'_density_ang3": -9.17, "gap's_further_change_eV": -0.016}, "bands": {"method": "Each method is a self-consistent run in VASP 6.6.1 (our patched build) on the structure above, with a Gaussian smearing of 0.08 eV and no spin–orbit coupling. Our own script unfolds its orbitals by projecting them on the host's Bloch states. A doped cell's band edge is where most of the weight of the host's edge state has gone, so the dopant's own states may lie in the gap beyond it. Where the dopant splits degenerate states, an edge or valley is the mean of those that fold onto one k-point of the cell. Changes are from the same cell with no dopant, and an edge's own shift is against the mean potential at the cores of the host's atoms beyond the dopant's neighbours. A share on an atom is that of the weight within all the atoms' spheres. Carriers count as free where over half of their orbital (or 35%, if that gives a whole number of them) lies on the host's few states nearest the edge, or nearly all on its nearest dozen, and the edge itself holds some. Two filled orbitals that share one such state evenly count as one. The plane waves reach 430 eV, with the PAW files C_GW, Ge_GW and Si_GW. The array folds host states near the conduction edge onto each other, and the dopant's self-consistent potential mixes them. The scattering potential is the root-mean-square matrix element between those that first become nearly level, about 0.04 eV from the edge and 0.57 Å⁻¹ apart, times the cell's volume. Where a second band is nearly level at the same wavevector, the mean includes the element with it too, which may be zero by symmetry. In the Born approximation the rate of scattering between them goes as its square. It isn't a mobility, and says nothing of scattering between other states. It's left out where the dopant mixes them strongly with further levels.", "known_error": "For 11 isovalent dopants in tetrahedral hosts and In₂O₃, HSE06's change of gap, with the lattice free, always had the measured sign, and a median error of 0.02 eV, or 18% (15 to 34% in the meta-GGAs). It missed our check on the differences between one host's dopants. In our tests on F in ZnO and Al in Si, a cutoff of 620 eV with finer grids moved the meta-GGAs' change of gap, Fermi level and mass by at most 1%. For Al in 54 atoms of Si, a finer k-mesh moved HSE06's by 3%, 1% and under 1%. The array's shape matters. For 147 dopants in two shapes of cell, scaled to one concentration, r²SCAN's change of gap differed by a median of 0.012 eV (28% of it), and for one in ten by over 0.04 eV, or more than its own size.", "r²SCAN, a meta-GGA": {"k_mesh": "5×5×5, through Γ", "spin": "It was run without spin.", "outcome": "It gives no free carriers.", "undoped_gap_eV": 0.774, "gap_change_eV": -0.02, "conduction_edge": {"shift_eV": -0.028, "weight_kept_percent": 92, "on_the_dopant_percent": 1.3}, "valence_edge": {"shift_eV": -0.008, "weight_kept_percent": 98, "on_the_dopant_percent": 0.5}, "gap_between_the_cell's_filled_and_empty_bands_at_the_k_points_run_eV": 0.664, "next_valleys": [{"band": "conduction", "at": "L", "from_the_edge_when_undoped_eV": 0.421, "change_eV": -0.066}], "conduction_band_at_the_level_that_one_electron_for_each_dopant_would_reach": {"slope_over_the_undoped_band's": 0.96, "at_each_pair_of_k_points": [0.96, 0.96], "with_only_the_seven_nearest_put_down_to_the_array": 0.92, "with_the_array's_own_slowing": 0.88, "weight_kept_percent": 83, "on_the_dopant_percent": 2.6, "mostly_in_its_shell": "s", "on_the_replaced_atom_when_undoped_percent": 0.8}, "scattering_potential_for_electrons_eV_ang3": 57.0, "notes": ["The cell's own gap is narrower than that between these edges, since other states lie between them."]}, "TASK, a meta-GGA made for band gaps": {"k_mesh": "5×5×5, through Γ", "spin": "It was run without spin.", "outcome": "It gives no free carriers.", "undoped_gap_eV": 1.106, "gap_change_eV": -0.032, "conduction_edge": {"shift_eV": -0.04, "weight_kept_percent": 87, "on_the_dopant_percent": 1.5}, "valence_edge": {"shift_eV": -0.008, "weight_kept_percent": 98, "on_the_dopant_percent": 0.5}, "gap_between_the_cell's_filled_and_empty_bands_at_the_k_points_run_eV": 0.994, "next_valleys": [{"band": "conduction", "at": "L", "from_the_edge_when_undoped_eV": 0.541, "change_eV": 0.048}], "conduction_band_at_the_level_that_one_electron_for_each_dopant_would_reach": {"slope_over_the_undoped_band's": 0.95, "at_each_pair_of_k_points": [0.95, 0.95], "with_only_the_seven_nearest_put_down_to_the_array": 0.92, "with_the_array's_own_slowing": 0.89, "weight_kept_percent": 81, "on_the_dopant_percent": 2.7, "mostly_in_its_shell": "s", "on_the_replaced_atom_when_undoped_percent": 0.8}, "scattering_potential_for_electrons_eV_ang3": 84.0, "notes": ["The cell's own gap is narrower than that between these edges, since other states lie between them."]}, "LAK, a meta-GGA made for gaps and bonding": {"k_mesh": "5×5×5, through Γ", "spin": "It was run without spin.", "outcome": "It gives no free carriers.", "undoped_gap_eV": 1.111, "gap_change_eV": -0.024, "conduction_edge": {"shift_eV": -0.029, "weight_kept_percent": 90, "on_the_dopant_percent": 1.5}, "valence_edge": {"shift_eV": -0.005, "weight_kept_percent": 98, "on_the_dopant_percent": 0.5}, "gap_between_the_cell's_filled_and_empty_bands_at_the_k_points_run_eV": 0.989, "next_valleys": [{"band": "conduction", "at": "L", "from_the_edge_when_undoped_eV": 0.451, "change_eV": -0.01}], "conduction_band_at_the_level_that_one_electron_for_each_dopant_would_reach": {"slope_over_the_undoped_band's": 0.95, "at_each_pair_of_k_points": [0.95, 0.95], "with_only_the_seven_nearest_put_down_to_the_array": 0.89, "with_the_array's_own_slowing": 0.85, "weight_kept_percent": 78, "on_the_dopant_percent": 3.4, "mostly_in_its_shell": "s", "on_the_replaced_atom_when_undoped_percent": 0.8}, "scattering_potential_for_electrons_eV_ang3": 56.0, "notes": ["The cell's own gap is narrower than that between these edges, since other states lie between them."]}, "no_result": {"HSE06": "It wasn't run in this cell."}, "agreement": "The methods agree on the number of free carriers. At the undoped lattice the gap narrows in r²SCAN, TASK and LAK."}, "run_times": ["PBEsol relaxation of a doped cell in VASP, 6 runs (64 atoms): 233 to 695 s each on 8 vCPUs (AMD EPYC, Intel Xeon).", "r²SCAN relaxation of a doped cell in VASP (64 atoms): 457 s on 16 vCPUs (AMD EPYC).", "r²SCAN relaxation of a doped cell in VASP, 3 runs (64 to 128 atoms): 1,287 to 2,375 s each on 32 vCPUs (AMD EPYC, Intel Xeon).", "r²SCAN stress of the doped cell in VASP (128 atoms): 4,587 s on 32 vCPUs (AMD EPYC).", "r²SCAN stress of the undoped cell in VASP (128 atoms): 2,558 s on 32 vCPUs (AMD EPYC).", "r²SCAN bands of the doped cell in VASP (128 atoms): 2,056 s on 32 vCPUs (AMD EPYC).", "r²SCAN bands of the undoped cell in VASP (128 atoms): 4,025 s on 32 vCPUs (Intel Xeon).", "TASK bands of the doped cell in VASP (128 atoms): 2,356 s on 32 vCPUs (AMD EPYC).", "TASK bands of the undoped cell in VASP (128 atoms): 2,436 s on 32 vCPUs (AMD EPYC).", "LAK bands of the doped cell in VASP (128 atoms): 1,655 s on 32 vCPUs (AMD EPYC).", "LAK bands of the undoped cell in VASP (128 atoms): 1,987 s on 32 vCPUs (AMD EPYC)."]}